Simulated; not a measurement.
{"subject": "Diffusion of one Ni adatom on bare TaC(100)", "series": ["Adatoms on bare TaC(100), in which the adatom changes", "Ni adatoms on bare faces of compounds and semiconductors, in which the substrate changes"], "substrate": "The cell has Ta₃₆C₃₆ and one adatom, in 9.45 × 9.45 Å at 90°, and is 22.2 Å high. The slab was cut from the bulk crystal, with 4 atomic layers. The lowest 2 are held at the bulk's places. Its lattice constants are r²SCAN+rVV10's. The clean slab was relaxed in each semilocal method, also from one random shake, which found nothing lower by over 0.02 eV.", "method": {"r²SCAN+rVV10": "Plane-wave PAW in the DFT code, with a cutoff of 510 eV (the middle of a smooth one), 4 × 4 k-points shifted off Γ, Gaussian smearing of 0.15 eV extrapolated to zero, and a dipole correction. Sites and saddles were run without spin, unless a test of each found a lower magnetic state. Each site and saddle is converged to 0.03 eV/Å on DFT's own forces, and each saddle's DFT curvature along its path is negative or nearly zero, unless a doubt says otherwise. Forces had an SCF tolerance of 1e-6 eV an atom, which is looser than the default. Each energy had the default, and the program's search for lower electronic states.", "rev-vdW-DF2": "Converged in the same way in the same cell, with a cutoff of 420 eV. Its points began at r²SCAN+rVV10's, and it had no search of its own for other sites or paths.", "RPBE": "Converged in the same way in the same cell, with a cutoff of 420 eV. Its points began at r²SCAN+rVV10's, and it had no search of its own for other sites or paths.", "search": "The learned potential PET-OMat-S v1.0.0, corrected to this case's 16 r²SCAN+rVV10 points, proposed the structures. From 6 unlike places it found 1 site and traced 2 paths between sites. Exchange with the surface's atoms isn't covered. Every energy here is DFT's, but which sites a saddle joins, and the stability of each point in other directions, rest on that corrected potential.", "left_out": "The energies have no zero-point or thermal part, and no spin–orbit coupling. The cell is neutral, and the surface has no defects but those named."}, "known_errors": ["Against 87 measured barriers on flat faces, mostly of metals, r²SCAN+rVV10's median error is 26% (0.08 eV), more often too high than too low, which misses our mark of 20%. Between cases that share an adatom or a substrate and differ by over 0.1 eV, it has the right order in 169 of 186 pairs, with a mean error of 47% of the mean difference. The measurements have errors too, and those of different laboratories sometimes differ severalfold. Only 9 of them aren't on metals (Ge(001), Si(001), TiO2(110), graphene), and there the median error is 31% (0.09 eV), or 26% in PBEsol.", "Against 26 measured adsorption energies of metal atoms, nearly all on metals, r²SCAN+rVV10's median error is 26% (0.53 eV; always guessing the measured median gives 15%), and it binds too strongly in 21. That misses our mark of 10%.", "A harder search from other starts, begun on another potential, was made for 19 random cases of this sort (4 slower ones, on the less symmetric faces above all, had not ended, and may do worse). It changed 1 of 18 barriers by over 0.03 eV (+0.12 eV), and 3 more had a value in only one of the searches. Rearranged structures are only met by chance, and it met one over 0.1 eV below the usual search's lowest in 4 of those cases. In one its lowest site was 0.1 eV (3%) lower.", "Thicker or wider slabs of this sort weren't tried with an adatom."], "meanings": "An adsorption energy is from the clean slab and the free atom, and is negative where the atom binds. A barrier for hopping is the highest saddle on the lowest route that was found from the adatom's lowest site to a copy of it, less that site's energy. A structure counts as rearranged, and not as a site, if an atom of the slab has left its place, or if the adatom lies over 2 Å below where it would touch the slab from above (by covalent radii).", "doubts": ["Some of these results are doubtful; see the notes after them."], "energies_eV": {"barrier for hopping, in the easiest direction": {"r²SCAN+rVV10": 0.247, "rev-vdW-DF2": 0.291, "RPBE": 0.305}, "adsorption energy": {"r²SCAN+rVV10": -3.404, "rev-vdW-DF2": -3.759, "RPBE": -3.014}}, "agreement_between_methods": ["The barrier for hopping spans 0.058 eV among these 3 methods, or 21% of their mean size.", "The adsorption energy spans 0.745 eV among these 3 methods, or 22% of their mean size.", "They agree on the sign of each energy that more than one of them gives."], "rates_per_second": {"about": "At 25, 100, 250 and 400 °C, for crossing one copy of that saddle from the site that its barrier counts from, by transition-state theory with no tunnelling or recrossing. Every method takes r²SCAN+rVV10's prefactors, which treat the adatom alone, on a held slab, as a quantum harmonic oscillator. The prefactors haven't been checked against measurements, and an error of 0.1 eV in a barrier changes a rate 49-fold at 25 °C and 5.6-fold at 400 °C.", "hopping, in the easiest direction": {"prefactor": "1.2e12, 1.2e12, 1.2e12, 1.2e12 (from vibrations of 2.1, 2.5 and 8.8 THz at the site, and 5.3 and 7.0 THz across the saddle)", "r²SCAN+rVV10": "8.3e7, 5.7e8, 5.1e9, 1.7e10", "rev-vdW-DF2": "1.5e7, 1.4e8, 1.9e9, 8.1e9", "RPBE": "8.6e6, 9.4e7, 1.4e9, 6.4e9", "fastest_over_slowest": "9.6, 6.1, 3.6, 2.7"}}, "routes_in_r²SCAN+rVV10": {"barrier for hopping, in the easiest direction": "Routes of this height span the whole plane. On the corrected potential one of them has 3 moves, of 0.7, 0.7 and 2.2 Å, and advances by (0.0, 3.2) Å."}, "sites_and_saddles_in_r²SCAN+rVV10": {"lowest site": {"nearest_neighbours_A": "1 C at 1.78, 2 Ta at 2.61", "height_over_the_clean_slab's_outermost_atom_A": 1.61, "most_displaced_atom_of_the_slab": "C, by 0.10 Å", "adatom's_Bader_charge_e": -0.17, "adatom's_Hirshfeld_moment_muB": 0.0, "change_in_the_work_function_eV": 0.05, "atoms_around_the_adatom_A": "Ni 0.00 0.00 0.00; C -0.54 0.00 -1.70; Ta 1.11 1.62 -1.72; Ta 1.11 -1.62 -1.72; C 2.68 0.00 -1.63; Ta -2.10 -1.60 -1.77; Ta -2.10 1.60 -1.77; C -0.50 3.16 -1.61; C -0.50 -3.16 -1.61; Ta -0.49 0.00 -3.88; C -3.65 0.00 -1.61"}, "saddle of the hop": {"energy_over_the_lowest_site_eV": 0.247, "nearest_neighbours_A": "1 C at 2.03, 1 C at 2.10, 2 Ta at 2.38", "height_over_the_clean_slab's_outermost_atom_A": 1.47, "most_displaced_atom_of_the_slab": "Ta, by 0.15 Å", "adatom's_Bader_charge_e": 0.0, "adatom's_Hirshfeld_moment_muB": 0.0, "change_in_the_work_function_eV": 0.05, "adatom's_rough_share_of_the_motion_along_the_path": 0.95, "atoms_around_the_adatom_A": "Ni 0.00 0.00 0.00; C -1.52 0.00 -1.34; C 1.61 0.00 -1.34; Ta 0.06 1.72 -1.64; Ta 0.06 -1.72 -1.64; C -1.53 3.17 -1.49; C -1.53 -3.17 -1.49; Ta -3.10 1.58 -1.63; Ta -3.10 -1.58 -1.63; C 1.63 3.17 -1.49; C 1.63 -3.17 -1.49; Ta 3.20 -1.57 -1.63; Ta 3.20 1.57 -1.63; Ta -1.50 0.00 -3.75; C 0.05 1.59 -3.72; C 0.05 -1.59 -3.72; Ta 1.60 0.00 -3.75"}}, "clean_surface": {"work_function_eV": {"r²SCAN+rVV10": 3.59, "rev-vdW-DF2": 3.88, "RPBE": 3.41}, "top_layer's_d_band_centre_from_the_Fermi_level_eV": {"r²SCAN+rVV10": {"Ta": 0.7}}}, "free_atom": {"moment_muB": {"r²SCAN+rVV10": 2.0, "rev-vdW-DF2": 2.0, "RPBE": 2.0}}, "notes_on_the_results": {"doubts": ["For the free atom, the program warned in rev-vdW-DF2 of unfinished search."]}, "run_times": ["r²SCAN+rVV10 relaxation of a clean slab (72 atoms): 499 s on 16 vCPUs (AMD EPYC).", "search for sites and paths on the learned potential PET-OMat-S v1.0.0 (73 atoms): 98 s on 8 vCPUs (AMD EPYC).", "r²SCAN+rVV10 single points that steer the search in the DFT code, 3 runs (73 atoms): 83 to 884 s each on 16 vCPUs (AMD EPYC, AMD EPYC 9755).", "search for sites and paths on the learned potential PET-OMat-S v1.0.0, corrected to the DFT points so far, 3 runs (73 atoms): 90 to 172 s each on 8 vCPUs (AMD EPYC).", "r²SCAN+rVV10 points that settle a minimum, and its search for lower states, in the DFT code (73 atoms): 1,406 s on 16 vCPUs (AMD EPYC).", "r²SCAN+rVV10 points that settle a saddle, and its search for lower states, in the DFT code (73 atoms): 1,769 s on 16 vCPUs (AMD EPYC).", "r²SCAN+rVV10 single point of a clean slab, with the search for lower states, in the DFT code (72 atoms): 464 s on 16 vCPUs (AMD EPYC).", "r²SCAN+rVV10 states of a free atom in the DFT code (1 atoms): 150 s on 8 vCPUs (AMD EPYC).", "r²SCAN+rVV10 single points for the adatom's vibrations in the DFT code, 2 runs (73 atoms): 523 to 584 s each on 16 vCPUs (AMD EPYC, Intel Xeon 6975P-C).", "rev-vdW-DF2 relaxation of a clean slab, 2 runs (72 atoms): 44 to 298 s each on 16 vCPUs (AMD EPYC).", "rev-vdW-DF2 single point of a clean slab, with the search for lower states, in the DFT code (72 atoms): 289 s on 16 vCPUs (AMD EPYC).", "rev-vdW-DF2 states of a free atom in the DFT code (1 atoms): 288 s on 8 vCPUs (AMD EPYC).", "rev-vdW-DF2 points that settle a minimum, and its search for lower states, in the DFT code (73 atoms): 422 s on 16 vCPUs (AMD EPYC).", "rev-vdW-DF2 points that settle a saddle, and its search for lower states, in the DFT code (73 atoms): 748 s on 16 vCPUs (Intel Xeon).", "RPBE relaxation of a clean slab, 2 runs (72 atoms): 25 to 300 s each on 16 vCPUs (AMD EPYC).", "RPBE single point of a clean slab, with the search for lower states, in the DFT code (72 atoms): 260 s on 16 vCPUs (AMD EPYC).", "RPBE states of a free atom in the DFT code (1 atoms): 18 s on 8 vCPUs (AMD EPYC).", "RPBE points that settle a minimum, and its search for lower states, in the DFT code (73 atoms): 371 s on 16 vCPUs (AMD EPYC).", "RPBE points that settle a saddle, and its search for lower states, in the DFT code (73 atoms): 543 s on 16 vCPUs (AMD EPYC)."]}